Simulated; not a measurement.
{"series": "The ions of MH5, in the gas", "what_changes": "the central atom, M", "about": "These values are gathered from the members' own records, and the series may have further members that aren't given here. A pair of members is compared in the methods that have both. The methods disagree on it if two put it in opposite orders, each by more than any stated margin, and it's otherwise too close to tell if one is within that margin. Signs are counted likewise. A percentage is null where the mean size is within the margin. Agreement between methods doesn't show that they're right.", "quantities": [{"quantity": "the vertical ionisation energy, in eV", "methods_and_checks": ["Single points in PySCF, in a triple-zeta basis with diffuse functions (quadruple zeta for CCSD(T)), on ωB97X-D3(BJ) structures, with a shared spin–orbit shift and, unless the value is vertical, zero-point energy. A member may never have been made. The check that follows covers only the members that are marked as within it. On 24 measured vertical ionisation energies of transition metals' compounds (d⁰ and d¹⁰ halides and oxides, metallocenes and two carbonyls), ωB97M-V is off by a mean of 0.22 eV (2.3%), which passes the limit of 5% that was set beforehand, as do its trends."], "members": [{"member": "NbH5", "ωB97M-V": 11.17, "PBE0-D3(BJ)": 10.99, "r²SCAN-D4": 10.9, "B2GP-PLYP-D3(BJ)": 11.17, "CCSD(T)": 11.13}, {"member": "TaH5", "ωB97M-V": 11.06, "PBE0-D3(BJ)": 10.85, "r²SCAN-D4": 10.73, "B2GP-PLYP-D3(BJ)": 11.07, "CCSD(T)": 11.06}, {"member": "MoH5", "ωB97M-V": 8.97, "PBE0-D3(BJ)": 9.04, "r²SCAN-D4": 9.07, "B2GP-PLYP-D3(BJ)": 9.0, "CCSD(T)": 8.97}, {"member": "WH5", "ωB97M-V": 8.73, "PBE0-D3(BJ)": 8.76, "r²SCAN-D4": 8.79, "B2GP-PLYP-D3(BJ)": 8.72, "CCSD(T)": 8.72}], "agreement": {"margin": 0.05, "all methods": {"on_each_member's_sign": {"agree": 4, "disagree": 0}, "on_each_pair's_order": {"agree": 6, "disagree": 0}}, "PBE0-D3(BJ) against ωB97M-V": {"on_each_member's_sign": {"agree": 4, "disagree": 0}, "on_each_pair's_order": {"agree": 6, "disagree": 0}, "mean_difference": -0.0725, "mean_absolute_difference_as_percent_of_the_mean_size": 1.2, "mean_absolute_difference_in_changes_between_members_as_percent_of_their_mean_size": 11.2}, "r²SCAN-D4 against ωB97M-V": {"on_each_member's_sign": {"agree": 4, "disagree": 0}, "on_each_pair's_order": {"agree": 6, "disagree": 0}, "mean_difference": -0.11, "mean_absolute_difference_as_percent_of_the_mean_size": 1.9, "mean_absolute_difference_in_changes_between_members_as_percent_of_their_mean_size": 17.2}, "B2GP-PLYP-D3(BJ) against ωB97M-V": {"on_each_member's_sign": {"agree": 4, "disagree": 0}, "on_each_pair's_order": {"agree": 6, "disagree": 0}, "mean_difference": 0.0075, "mean_absolute_difference_as_percent_of_the_mean_size": 0.1, "mean_absolute_difference_in_changes_between_members_as_percent_of_their_mean_size": 1.4}, "CCSD(T) against ωB97M-V": {"on_each_member's_sign": {"agree": 4, "disagree": 0}, "on_each_pair's_order": {"agree": 6, "disagree": 0}, "mean_difference": -0.0125, "mean_absolute_difference_as_percent_of_the_mean_size": 0.1, "mean_absolute_difference_in_changes_between_members_as_percent_of_their_mean_size": 1.4}}}, {"quantity": "the adiabatic ionisation energy, in eV", "methods_and_checks": ["Single points in PySCF, in a triple-zeta basis with diffuse functions (quadruple zeta for CCSD(T)), on ωB97X-D3(BJ) structures, with a shared spin–orbit shift and, unless the value is vertical, zero-point energy. A member may never have been made. Each ion has the lowest form that any start reached. Other isomers weren't searched for, and may lie lower. The check that follows covers only the members that are marked as within it. On 23 measured adiabatic ionisation energies of transition metals' compounds (small oxides, carbonyls, Cp compounds and three monofluorides), ωB97M-V is off by a mean of 0.22 eV (2.9%), which passes the limit of 5% that was set beforehand, as do its trends."], "members": [{"member": "NbH5", "note": "NbH5⁺ has 2 new H–H contacts at a bonding distance (0.87, 0.88 Å). So this value isn't comparable with an intact ion's.", "ωB97M-V": 7.71, "PBE0-D3(BJ)": 7.7, "r²SCAN-D4": 7.87, "B2GP-PLYP-D3(BJ)": 7.75, "CCSD(T)": 7.83}, {"member": "TaH5", "note": "TaH5⁺ has 1 new H–H contact at a bonding distance (0.80 Å). So this value isn't comparable with an intact ion's.", "ωB97M-V": 8.52, "PBE0-D3(BJ)": 8.46, "r²SCAN-D4": 8.49, "B2GP-PLYP-D3(BJ)": 8.46, "CCSD(T)": 8.51}, {"member": "MoH5", "note": "MoH5⁺ has 2 new H–H contacts at a bonding distance (0.86 Å). So this value isn't comparable with an intact ion's.", "ωB97M-V": 7.37, "PBE0-D3(BJ)": 7.45, "r²SCAN-D4": 7.69, "B2GP-PLYP-D3(BJ)": 7.42, "CCSD(T)": 7.52}, {"member": "WH5", "note": "WH5⁺ has 1 new H–H contact at a bonding distance (0.83 Å). So this value isn't comparable with an intact ion's.", "ωB97M-V": 8.51, "PBE0-D3(BJ)": 8.49, "r²SCAN-D4": 8.57, "B2GP-PLYP-D3(BJ)": 8.53, "CCSD(T)": 8.54}], "agreement": {"margin": 0.05, "all methods": {"on_each_member's_sign": {"agree": 4, "disagree": 0}, "on_each_pair's_order": {"agree": 5, "disagree": 0, "too_close_to_tell": 1}}, "PBE0-D3(BJ) against ωB97M-V": {"on_each_member's_sign": {"agree": 4, "disagree": 0}, "on_each_pair's_order": {"agree": 5, "disagree": 0, "too_close_to_tell": 1}, "mean_difference": -0.0025, "mean_absolute_difference_as_percent_of_the_mean_size": 0.5, "mean_absolute_difference_in_changes_between_members_as_percent_of_their_mean_size": 10.1}, "r²SCAN-D4 against ωB97M-V": {"on_each_member's_sign": {"agree": 4, "disagree": 0}, "on_each_pair's_order": {"agree": 5, "disagree": 0, "too_close_to_tell": 1}, "mean_difference": 0.128, "mean_absolute_difference_as_percent_of_the_mean_size": 1.8, "mean_absolute_difference_in_changes_between_members_as_percent_of_their_mean_size": 27.1}, "B2GP-PLYP-D3(BJ) against ωB97M-V": {"on_each_member's_sign": {"agree": 4, "disagree": 0}, "on_each_pair's_order": {"agree": 5, "disagree": 0, "too_close_to_tell": 1}, "mean_difference": 0.0125, "mean_absolute_difference_as_percent_of_the_mean_size": 0.5, "mean_absolute_difference_in_changes_between_members_as_percent_of_their_mean_size": 8.2}, "CCSD(T) against ωB97M-V": {"on_each_member's_sign": {"agree": 4, "disagree": 0}, "on_each_pair's_order": {"agree": 5, "disagree": 0, "too_close_to_tell": 1}, "mean_difference": 0.0725, "mean_absolute_difference_as_percent_of_the_mean_size": 1.0, "mean_absolute_difference_in_changes_between_members_as_percent_of_their_mean_size": 13.4}}}, {"quantity": "the adiabatic electron affinity, in eV", "methods_and_checks": ["Single points in PySCF, in a triple-zeta basis with diffuse functions (quadruple zeta for CCSD(T)), on ωB97X-D3(BJ) structures, with a shared spin–orbit shift and, unless the value is vertical, zero-point energy. A member may never have been made. Each ion has the lowest form that any start reached. Other isomers weren't searched for, and may lie lower. The check that follows covers only the members that are marked as within it. On 36 measured adiabatic electron affinities of transition metals' compounds (mostly oxides and carbonyls, with only two halides), ωB97M-V is off by a mean of 0.20 eV (9.8%), which passes the limit of 12% that was set beforehand, as do its trends."], "members": [{"member": "NbH5", "ωB97M-V": 1.75, "PBE0-D3(BJ)": 1.71, "r²SCAN-D4": 1.7, "B2GP-PLYP-D3(BJ)": 1.63, "CCSD(T)": 1.72}, {"member": "TaH5", "ωB97M-V": 1.4, "PBE0-D3(BJ)": 1.34, "r²SCAN-D4": 1.33, "B2GP-PLYP-D3(BJ)": 1.27, "CCSD(T)": 1.37}, {"member": "MoH5", "ωB97M-V": 1.6, "PBE0-D3(BJ)": 1.49, "r²SCAN-D4": 1.48, "B2GP-PLYP-D3(BJ)": 1.46, "CCSD(T)": 1.56}, {"member": "WH5", "ωB97M-V": 1.49, "PBE0-D3(BJ)": 1.33, "r²SCAN-D4": 1.3, "B2GP-PLYP-D3(BJ)": 1.3, "CCSD(T)": 1.41}], "agreement": {"margin": 0.05, "all methods": {"on_each_member's_sign": {"agree": 4, "disagree": 0}, "on_each_pair's_order": {"agree": 5, "disagree": 0, "too_close_to_tell": 1}}, "PBE0-D3(BJ) against ωB97M-V": {"on_each_member's_sign": {"agree": 4, "disagree": 0}, "on_each_pair's_order": {"agree": 5, "disagree": 0, "too_close_to_tell": 1}, "mean_difference": -0.0925, "mean_absolute_difference_as_percent_of_the_mean_size": 5.9, "mean_absolute_difference_in_changes_between_members_as_percent_of_their_mean_size": 35.3}, "r²SCAN-D4 against ωB97M-V": {"on_each_member's_sign": {"agree": 4, "disagree": 0}, "on_each_pair's_order": {"agree": 5, "disagree": 0, "too_close_to_tell": 1}, "mean_difference": -0.107, "mean_absolute_difference_as_percent_of_the_mean_size": 6.9, "mean_absolute_difference_in_changes_between_members_as_percent_of_their_mean_size": 40.5}, "B2GP-PLYP-D3(BJ) against ωB97M-V": {"on_each_member's_sign": {"agree": 4, "disagree": 0}, "on_each_pair's_order": {"agree": 5, "disagree": 0, "too_close_to_tell": 1}, "mean_difference": -0.145, "mean_absolute_difference_as_percent_of_the_mean_size": 9.3, "mean_absolute_difference_in_changes_between_members_as_percent_of_their_mean_size": 19.0}, "CCSD(T) against ωB97M-V": {"on_each_member's_sign": {"agree": 4, "disagree": 0}, "on_each_pair's_order": {"agree": 5, "disagree": 0, "too_close_to_tell": 1}, "mean_difference": -0.045, "mean_absolute_difference_as_percent_of_the_mean_size": 2.9, "mean_absolute_difference_in_changes_between_members_as_percent_of_their_mean_size": 13.8}}}, {"quantity": "the peak of the total cross section for ionisation by electrons, in Å²", "methods_and_checks": ["The binary-encounter-Bethe (BEB) model, on PySCF's Hartree–Fock orbitals with its threshold moved to DFT's ionisation energy, or on G₀W₀'s levels from ωB97X-D3(BJ). Both have core potentials beyond Ne. On 1 measured peak cross section of a transition metal's compound, BEB on Hartree–Fock's levels is off by 0.30 Å² (2.0%), but that is too few to judge."], "members": [{"member": "NbH5", "BEB on Hartree–Fock's levels": 7.46, "BEB on G₀W₀'s levels": 7.97}, {"member": "TaH5", "BEB on Hartree–Fock's levels": 7.42, "BEB on G₀W₀'s levels": 7.82}, {"member": "MoH5", "BEB on Hartree–Fock's levels": 7.52, "BEB on G₀W₀'s levels": 8.38}, {"member": "WH5", "BEB on Hartree–Fock's levels": 7.6, "BEB on G₀W₀'s levels": 8.45}], "agreement": {"BEB on G₀W₀'s levels against BEB on Hartree–Fock's levels": {"on_each_member's_sign": {"agree": 4, "disagree": 0}, "on_each_pair's_order": {"agree": 6, "disagree": 0}, "mean_difference": 0.655, "mean_absolute_difference_as_percent_of_the_mean_size": 8.7, "mean_absolute_difference_in_changes_between_members_as_percent_of_their_mean_size": 286.7}}}, {"quantity": "the mean static electronic polarisability, in Å³", "methods_and_checks": ["ωB97M-V without its VV10 term, in PySCF, with all electrons in x2c-TZVPPall and diffuse functions. The polarisability is the electronic part alone, from the dipole in small static fields. The check that follows covers only the members that are marked as within it. On 16 measured polarisabilities (of hydrides, halides, three metallocenes and OsO4), ωB97M-V is off by a mean of 0.31 Å³ (3.6%), which passes the limit of 6% that was set beforehand, as do its trends."], "members": [{"member": "NbH5", "ωB97M-V": 7.66}, {"member": "TaH5", "ωB97M-V": 7.36}, {"member": "MoH5", "ωB97M-V": 7.39}, {"member": "WH5", "ωB97M-V": 7.27}]}]}